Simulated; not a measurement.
{"subject": "A step of wet etching: the Ge–Si bond of GeH₂(OH)–SiH₃, attacked in water by H₂O₂, as an oxidant, with 3 further water molecules", "context": "The cluster is a free molecule that stands for one site of SiGe, with no lattice to hold it. The etchant is met in peroxide baths. Clusters and etchants are crossed systematically, so this needn't be a workable etch, and one step's rate isn't a film's etch rate.", "cluster_smiles": "[OH][GeH2:1][SiH3:2]", "etchant_smiles": "[OH:3][OH:4]", "numbered_atoms": "1 is the centre, 2 leaves it, and 3 or an atom like it attacks, and parts from 4. Protons on N, O, S and halogens are free to move, so the names are of the starting forms.", "total_charge": 0, "method": {"search": "A learned potential (OrbMol-v2), with a correction for the solvent that we fitted to DFT, searched at random for the complexes, intermediates and saddles, with protons passing directly or by way of the other molecules. It kept only paths on which the named etchant breaks the named bond, though a water may bind the centre too, and which leave the cluster's other bonds whole. So an attack by another of the molecules, on another bond or on a capping group may be faster. Most of that search ran on a quicker network that we taught to copy the potential, which then refined the lowest. All structures are closed shells, so no path by way of radicals, or of the solid's own electrons and holes, was searched.", "structures_and_vibrations": "B3LYP-D4 in PySCF, in a C-PCM continuum of water with SMD's radii (but at least 2 Å for metals), then converged the lowest candidates, followed each saddle downhill to both its ends by relaxations in short steps, and gave the vibrations, by differences of its forces. Its basis is def2-SVP on H to F, and def2-TZVP on heavier atoms without the main groups' f functions, with diffuse functions on N, chalcogens and halogens. Every structure, vibration and energy here is from DFT or beyond. ", "energies": "Final energies are single points by PySCF, in the def2-TZVPD basis with density fitting, in SMD's continuum of water at 25 °C, with SMD18's radii for Br and I and at least 2 Å for each metal. Elements past Kr have def2's scalar-relativistic core potentials, and there is no other relativity, no spin–orbit coupling and no counterpoise correction. The second continuum is C-PCM, with 1.2 times the van der Waals radii (1.32 Å for H, and at least 2.4 Å for metals) and no surface tensions. The values in a vacuum are on the same structures. There most ions with two or more negative charges don't bind their last electrons, which only the basis holds in. CCSD(T) is a composite estimate of its basis limit in a vacuum, with ωB97M-V's solvation energy added: Hartree–Fock in quadruple zeta, MP2's correlation extrapolated from triple and quadruple zeta (both by PySCF), and Psi4's DLPNO-CCSD(T) less its local MP2 in triple zeta, with its normal cut-offs, but for a tight one on pairs and looser ones on triples. The bases are jun-cc-pV(n+d)Z for H, B to F and Al to Cl, cc-pwCVnZ for the d block, and aug-cc-pwCVnZ less its highest diffuse shell for the heavier p block, with core potentials from Cu on. The d block's outer cores and the heavier p block's d shells are correlated, and other cores are frozen. On 14 small reactions of ours, the local approximation was 0.014 eV (0.6% of their mean size) from canonical CCSD(T) on average, and at most 0.04 eV (3%), and bound every complex a little too weakly.", "charges_and_bond_orders": "Charges, Wiberg's bond orders (both in intrinsic atomic orbitals) and frontier levels are ωB97M-V's in SMD. Atoms are numbered by their lines in that point's own structure, and angles are in degrees.", "free_energies": "A free energy adds to each method's energy the zero-point and thermal terms of a rigid rotor and harmonic oscillator, with Grimme's free-rotor entropy for soft modes, at 1 mol/L. Each state is the lowest arrangement that was found for it, with no symmetry number or entropy of conformers, so values are for one bond. Changes of conformer and of hydrogen bonds, the moves of protons away from an intermediate's centre or within the reactants' and products' complexes, and a metal's uptake of water are all taken to be fast.", "barriers_and_rates": "The barrier is the largest rise in free energy along the path, from the separate reactants, their complex, or any intermediate that is reached before that rise's top. B3LYP-D4, with estimated thermal terms, judges which minima off the path are so reached. But where such a minimum seemed deep enough to raise the barrier, and its way in lay within about 30 kJ/mol of that top, ωB97M-V at 25 °C settles it for all methods. Every method's barrier is along the path that is lowest by ωB97M-V, which needn't be its own lowest. Rates are Eyring's, with no tunnelling or recrossing. The continuum is that of pure water at 25 °C at every temperature, which is a rough stand-in for a hot or concentrated bath, and its own entropy is counted in the energy. Bringing molecules together costs a gas's entropy here, so a barrier from the separate reactants probably grows too fast with temperature, by roughly 15 kJ/mol in 100 K, and these rates give no reliable activation energy."}, "known_errors": "These calculations missed their check against measurements, in every method. On 31 measured rates of molecules in water, ωB97M-V's barriers are 13 kJ/mol (17%) off on average, which is over a hundredfold in rate. It orders 49 of 53 clearly different pairs of molecules' rates rightly, but its differences are about as far off as the measured ones are large. Against 19 etch rates of Si, Ge and their compounds, each taken as one site's barrier, it's 27 kJ/mol (30%) off, and orders only 16 of 21 clear pairs rightly, so it doesn't predict selectivities. Its 22 activation energies are 30 kJ/mol (51%) too low on average. No molecule tested an oxidation, fluoride's attack on Si, or any bond of Si or Ge but Si–O, and nothing tested HfO₂, ZrO₂, a low-k film or any III–V compound but AlN. For bonds of Ge, ωB97M-V rightly makes SiGe slower than Si in TMAH, but with a barrier 40 kJ/mol (46%) too high. That of Ge in H₂O₂ is 57 (83%) too high, which wrongly makes it slower than Si there, though it really etches far faster. In our oxidations by peroxides, ωB97M-V is on average 14 kJ/mol (about 12% of the barrier) above CCSD(T) at 100 highest saddles whose O–O is over 1.7 Å, by up to 49, but on average level with it at 292 shorter ones. So a barrier with a long O–O is probably too high, and its choice between two mechanisms with unlike O–O lengths is unreliable. The products' complex is the lowest oxidised form that was found, which may lie further steps beyond the last saddle. In our own tests, three new searches in place of the one, with an earlier and less thorough way of following them up, moved 102 barriers by 4 kJ/mol (6%) on average, 13 of them by over 10, and by at most 26. Converging and vibrating the structures again in a triple-zeta basis on every atom moved 21 smaller cases' barriers by 1.2 kJ/mol (1.4%) on average, and by at most 4. The forces leave out the grid's response. Adding it, on a finer grid, moved 34 structures' free energies by 0.3 kJ/mol on average (0.4% of a typical barrier), and by at most 3.", "separate_reactants": {"about": "The zero of every level is the cluster alone at 1 mol/L, and the etchant together with its waters at 1 mol/L, each in the continuum.", "cluster": {"centre": "Ge2", "centre's_charge": 0.67, "centre's_neighbours": [{"atoms": "Ge2–Si3", "group": "SiH₃, which leaves", "length_ang": 2.39, "bond_order": 0.98, "charge": 0.43}, {"atoms": "Ge2–O1", "group": "OH", "length_ang": 1.836, "bond_order": 0.74, "charge": -0.9, "hydrogen_bonds_accepted": 0, "angle_from_the_leaving_atom": 104}, {"atoms": "Ge2–H5", "group": "H", "length_ang": 1.544, "bond_order": 0.93, "charge": -0.11, "angle_from_the_leaving_atom": 114}, {"atoms": "Ge2–H6", "group": "H", "length_ang": 1.544, "bond_order": 0.93, "charge": -0.11, "angle_from_the_leaving_atom": 114}], "highest_filled_eV": -10.157, "lowest_empty_eV": 1.017}, "etchant_with_its_waters": {"molecules": "H₂O₂ + 3 H₂O", "highest_filled_eV": -10.452}}, "mechanism": "oxidation in several steps", "lowest_path_found": [{"point": "the reactants' complex", "molecules": "GeSiH₆O + H₂O₂ + 3 H₂O", "free_energy_at_25_C_kJ_per_mol": {"ωB97M-V": 22.9, "PBE0-D3(BJ)": 18.0, "r²SCAN-D4": 15.6, "LC-ωPBE-D3(BJ)": 24.1, "ωB97M-V in C-PCM": 21.0}, "energy_without_thermal_terms_by_ωB97M-V_kJ_per_mol": -32.2, "centre": "Ge2", "centre's_charge": 0.66, "centre's_neighbours": [{"atoms": "Ge2–Si3", "group": "SiH₃, which leaves", "length_ang": 2.395, "bond_order": 0.97, "charge": 0.42}, {"atoms": "Ge2–O1", "group": "OH", "length_ang": 1.842, "bond_order": 0.7, "charge": -0.81, "hydrogen_bonds_accepted": 2, "angle_from_the_leaving_atom": 107}, {"atoms": "Ge2–H10", "group": "H", "length_ang": 1.537, "bond_order": 0.95, "charge": -0.09, "angle_from_the_leaving_atom": 115}, {"atoms": "Ge2–H11", "group": "H", "length_ang": 1.542, "bond_order": 0.94, "charge": -0.1, "angle_from_the_leaving_atom": 114}]}, {"point": "saddle 1", "what": "Between the two ends of its descents, Si3–O4 forms, H9 moves from O6 to O1 and H17 moves from O4 to O6.", "unstable_mode_per_cm": "679i", "that_mode_mostly_changes": ["O1–H9", "O6–H9"], "free_energy_at_25_C_kJ_per_mol": {"ωB97M-V": 87.0, "PBE0-D3(BJ)": 75.6, "r²SCAN-D4": 64.9, "LC-ωPBE-D3(BJ)": 86.8, "ωB97M-V in C-PCM": 85.8}, "energy_without_thermal_terms_by_ωB97M-V_kJ_per_mol": 37.6, "centre": "Ge2", "centre's_charge": 0.59, "centre's_neighbours": [{"atoms": "Ge2–Si3", "group": "SiH₃(O), which leaves", "length_ang": 2.402, "bond_order": 0.93, "charge": 0.51}, {"atoms": "Ge2–O1", "group": "OH", "length_ang": 1.885, "bond_order": 0.64, "charge": -0.78, "hydrogen_bonds_accepted": 1, "angle_from_the_leaving_atom": 118}, {"atoms": "Ge2–H10", "group": "H", "length_ang": 1.543, "bond_order": 0.95, "charge": -0.09, "angle_from_the_leaving_atom": 112}, {"atoms": "Ge2–H11", "group": "H", "length_ang": 1.543, "bond_order": 0.96, "charge": -0.09, "angle_from_the_leaving_atom": 114}], "other_changing_bonds": [{"atoms": "O1–H9", "length_ang": 1.27, "bond_order": 0.37}, {"atoms": "Si3–O4", "length_ang": 2.147, "bond_order": 0.23}, {"atoms": "O4–H17", "length_ang": 1.403, "bond_order": 0.27}, {"atoms": "O6–H9", "length_ang": 1.157, "bond_order": 0.47}, {"atoms": "O6–H17", "length_ang": 1.077, "bond_order": 0.57}]}, {"point": "intermediate 1", "what": "an intermediate with the bond whole", "molecules": "GeSiH₈O₃ + 3 H₂O", "free_energy_at_25_C_kJ_per_mol": {"ωB97M-V": 57.7, "PBE0-D3(BJ)": 62.0, "r²SCAN-D4": 56.3, "LC-ωPBE-D3(BJ)": 78.4, "ωB97M-V in C-PCM": 54.5}, "energy_without_thermal_terms_by_ωB97M-V_kJ_per_mol": -1.8, "centre": "Ge2", "centre's_charge": 0.27, "centre's_neighbours": [{"atoms": "Ge2–Si3", "group": "SiH₃(O), which leaves", "length_ang": 2.811, "bond_order": 0.46, "charge": 0.82}, {"atoms": "Ge2–O1", "group": "OH₂", "length_ang": 2.05, "bond_order": 0.49, "charge": -0.69, "hydrogen_bonds_accepted": 0, "angle_from_the_leaving_atom": 98}, {"atoms": "Ge2–H10", "group": "H", "length_ang": 1.584, "bond_order": 0.95, "charge": -0.13, "angle_from_the_leaving_atom": 130}, {"atoms": "Ge2–H11", "group": "H", "length_ang": 1.584, "bond_order": 0.95, "charge": -0.13, "angle_from_the_leaving_atom": 131}]}, {"point": "saddle 2", "what": "Between the two ends of its descents, Ge2–O4 forms, Ge2–Si3 breaks, O4–O5 breaks, H15 moves from O7 to O5 and H21 moves from O1 to O7.", "unstable_mode_per_cm": "320i", "that_mode_mostly_changes": ["O4–O5", "Ge2–O4"], "free_energy_at_25_C_kJ_per_mol": {"ωB97M-V": 95.7, "PBE0-D3(BJ)": 88.1, "r²SCAN-D4": 60.1, "LC-ωPBE-D3(BJ)": 125.0, "ωB97M-V in C-PCM": 89.0}, "energy_without_thermal_terms_by_ωB97M-V_kJ_per_mol": 43.8, "centre": "Ge2", "centre's_charge": 0.39, "centre's_neighbours": [{"atoms": "Ge2–Si3", "group": "SiH₃(O), which leaves", "length_ang": 2.754, "bond_order": 0.43, "charge": 0.83}, {"atoms": "Ge2–O1", "group": "OH₂", "length_ang": 2.004, "bond_order": 0.52, "charge": -0.69, "hydrogen_bonds_accepted": 0, "angle_from_the_leaving_atom": 119}, {"atoms": "Ge2–O4", "group": "O(O)(Si)", "length_ang": 2.649, "bond_order": 0.15, "charge": -0.56, "hydrogen_bonds_accepted": 1, "angle_from_the_leaving_atom": 37}, {"atoms": "Ge2–H10", "group": "H", "length_ang": 1.568, "bond_order": 0.95, "charge": -0.12, "angle_from_the_leaving_atom": 119}, {"atoms": "Ge2–H11", "group": "H", "length_ang": 1.572, "bond_order": 0.94, "charge": -0.13, "angle_from_the_leaving_atom": 122}], "other_changing_bonds": [{"atoms": "O4–O5", "length_ang": 1.587, "bond_order": 0.86}]}, {"point": "the products' complex", "molecules": "GeSiH₆O₂ + 4 H₂O", "free_energy_at_25_C_kJ_per_mol": {"ωB97M-V": -431.3, "PBE0-D3(BJ)": -415.7, "r²SCAN-D4": -428.2, "LC-ωPBE-D3(BJ)": -425.2, "ωB97M-V in C-PCM": -430.9}, "energy_without_thermal_terms_by_ωB97M-V_kJ_per_mol": -493.8, "centre": "Ge2", "centre's_charge": 1.18, "centre's_neighbours": [{"atoms": "Ge2–Si3", "group": "SiH₃(O), which leaves", "length_ang": 3.19, "bond_order": 0, "charge": 1.02}, {"atoms": "Ge2–O1", "group": "OH", "length_ang": 1.799, "bond_order": 0.77, "charge": -0.86, "hydrogen_bonds_accepted": 1}, {"atoms": "Ge2–O5", "group": "O(Si)", "length_ang": 1.818, "bond_order": 0.68, "charge": -0.97, "hydrogen_bonds_accepted": 1}, {"atoms": "Ge2–H10", "group": "H", "length_ang": 1.527, "bond_order": 0.92, "charge": -0.09}, {"atoms": "Ge2–H11", "group": "H", "length_ang": 1.527, "bond_order": 0.92, "charge": -0.09}]}], "barrier": {"at_25_C_kJ_per_mol": {"ωB97M-V": 95.7, "PBE0-D3(BJ)": 88.1, "r²SCAN-D4": 64.9, "LC-ωPBE-D3(BJ)": 125.0, "ωB97M-V in C-PCM": 89.0}, "range_over_the_methods_kJ_per_mol": 60.1, "that_range_as_percent_of_ωB97M-V's_barrier": 63, "by_ωB97M-V_it_runs": "from the separate reactants to saddle 2", "its_parts_by_ωB97M-V_kJ_per_mol": {"energy_in_a_vacuum": -30.0, "the_continuum": 73.9, "zero_point_energy": 2.1, "thermal_enthalpy": -1.1, "minus_T_times_entropy": 50.8}, "the_same_rise_by_the_structures'_B3LYP-D4_kJ_per_mol": 85.1}, "rates": [{"celsius": 25, "barrier_by_ωB97M-V_kJ_per_mol": 95.7, "log10_of_the_rate_per_second_with_1_mol_per_L_of_etchant": {"ωB97M-V": -4.0, "PBE0-D3(BJ)": -2.6, "r²SCAN-D4": 1.4, "LC-ωPBE-D3(BJ)": -9.1, "ωB97M-V in C-PCM": -2.8}, "log10_of_the_dilute_rate_constant_from_the_separate_reactants_by_ωB97M-V_L_per_mol_s": -4.0}, {"celsius": 80, "barrier_by_ωB97M-V_kJ_per_mol": 105.4, "log10_of_the_rate_per_second_with_1_mol_per_L_of_etchant": {"ωB97M-V": -2.7, "PBE0-D3(BJ)": -1.6, "r²SCAN-D4": 1.6, "LC-ωPBE-D3(BJ)": -7.1, "ωB97M-V in C-PCM": -1.7}}], "net_reaction": {"about": "That bond's reaction with the neutral reagent, between separate molecules in the continuum with no explicit water, each at 1 mol/L but for water, which is pure. The path's own products may differ from these, as by taking up water. Against eight measured equilibria, ωB97M-V's net reactions are 28 kJ/mol (109%) too favourable for the four in which HF replaces a borate's OH, and 6 (47%) off on average for the rest.", "smiles": "OO + [OH][GeH2][SiH3] >> O + [OH][GeH2][O][SiH3]", "free_energy_at_25_C_kJ_per_mol": {"ωB97M-V": -450.9, "PBE0-D3(BJ)": -429.9, "r²SCAN-D4": -442.4, "LC-ωPBE-D3(BJ)": -444.5, "CCSD(T)": -459.1, "ωB97M-V in C-PCM": -449.1}, "energy_without_thermal_terms_by_ωB97M-V_kJ_per_mol": -467.2}, "other_saddles_or_held_points": {"about": "These are the structures' own B3LYP-D4 energies, with no thermal terms, above the reactants' complex. None is on the paths above.", "list": [{"between": ["the reactants' complex", "an intermediate with the bond whole"], "is_a_saddle": true, "energy_kJ_per_mol": 67.9, "changing_bonds_ang": ["Si–O 2.00", "O–H 1.47", "O–H 1.05", "O–H 1.21", "O–H 1.21"]}, {"between": ["the products' complex", "an intermediate with the bond whole"], "is_a_saddle": true, "energy_kJ_per_mol": 81.2, "changing_bonds_ang": ["Ge–Si 2.60", "Ge–O 2.60", "O–O 1.57", "O–H 1.02", "O–H 1.55"]}, {"between": ["the reactants' complex", "the products' complex"], "is_a_saddle": true, "energy_kJ_per_mol": 90.4, "changing_bonds_ang": ["Ge–Si 2.53", "Ge–O 2.63", "O–O 1.66", "O–H 1.02"]}]}, "starts_in_the_search": 8744, "series": ["Ge–SiH₃, with H or OH on the centre, in which what changes is the number of OH groups on the centre", "MH₂(OH)–M′H₃, in which what changes is the elements M and M′", "GeH₂(OH)–SiH₃ with each etchant"], "structures_ang": {"the separate cluster": ["O 0.934 -1.454 -1.025", "Ge 0.444 0.295 -0.756", "Si -0.856 0.219 1.249", "H 1.469 -1.551 -1.828", "H -0.347 0.748 -2.002", "H 1.740 1.126 -0.638", "H -2.026 -0.675 1.054", "H -1.332 1.587 1.578", "H -0.026 -0.295 2.367"], "the reactants' complex": ["O -0.262 0.190 0.737", "Ge -1.312 -0.726 1.942", "Si -2.559 -2.349 0.697", "O 1.067 -0.260 -2.171", "O 1.133 -1.233 -1.107", "O -1.315 1.083 -1.612", "O 1.983 1.628 1.199", "O 2.918 1.467 -1.353", "H -0.784 0.628 0.019", "H -0.268 -1.316 2.904", "H -2.182 0.325 2.660", "H -3.440 -3.120 1.611", "H -1.622 -3.277 0.016", "H -3.390 -1.656 -0.319", "H 1.126 1.140 1.100", "H 3.811 1.090 -1.324", "H -1.229 2.028 -1.807", "H 2.647 1.572 -0.404", "H 0.630 -0.787 -0.371", "H 1.736 2.523 1.478", "H -0.492 0.673 -1.967", "H 1.803 0.379 -1.929"], "saddle 1": ["O -1.049 1.610 0.563", "Ge -1.715 -0.043 1.175", "Si -0.951 -2.043 0.084", "O 0.416 -0.830 -1.043", "O 1.037 -1.608 -2.093", "O -0.322 1.414 -1.734", "O 2.415 -0.083 0.621", "O 1.266 2.075 1.802", "H -0.723 1.597 -0.665", "H -3.233 0.161 0.982", "H -1.388 0.005 2.682", "H -1.465 -2.386 -1.270", "H 0.289 -2.716 0.545", "H -1.966 -2.842 0.914", "H 1.715 -0.378 -0.023", "H -1.075 1.382 -2.348", "H 0.018 0.405 -1.577", "H 1.699 2.887 1.499", "H 0.274 -1.910 -2.622", "H 3.193 0.113 0.078", "H -0.210 1.856 1.052", "H 1.773 1.332 1.380"], "intermediate 1": ["O -1.928 -0.470 1.109", "Ge -0.972 0.885 2.315", "Si 1.308 1.274 0.718", "O 2.727 1.506 -0.319", "O 2.623 0.622 -1.473", "O 0.261 -0.931 -1.972", "O -0.344 -2.426 0.287", "O -2.135 0.359 -1.401", "H -0.042 -1.969 -0.535", "H -2.280 1.769 2.442", "H -1.197 -0.018 3.597", "H 1.772 2.287 1.690", "H 0.245 1.633 -0.243", "H 1.469 -0.164 1.027", "H -1.331 -1.255 0.909", "H -1.278 -0.027 -1.701", "H 0.366 -1.381 -2.824", "H -2.094 -0.079 0.197", "H 3.332 -0.026 -1.303", "H 0.454 -2.517 0.830", "H 1.073 -0.390 -1.856", "H -2.026 1.318 -1.494"], "saddle 2": ["O 0.384 -0.948 -1.927", "Ge -1.409 -0.106 -1.621", "Si -2.265 0.350 0.956", "O -0.565 0.030 0.886", "O 0.202 0.136 2.271", "O 2.186 1.601 1.042", "O 0.629 -2.447 0.240", "O 2.248 0.816 -1.556", "H 1.122 -0.254 -1.802", "H -1.103 1.128 -2.538", "H -2.178 -1.077 -2.589", "H -2.283 0.675 2.433", "H -2.858 1.586 0.371", "H -3.221 -0.783 0.851", "H 0.144 -1.725 0.692", "H 1.509 1.103 1.560", "H 3.024 1.442 1.502", "H 2.076 1.616 -2.076", "H -0.452 0.601 2.831", "H 0.044 -3.219 0.291", "H 0.541 -1.634 -1.211", "H 2.227 1.111 -0.606"], "the products' complex": ["O 1.016 -1.689 -0.662", "Ge -0.711 -2.099 -0.369", "Si -2.375 0.595 -0.756", "O 2.167 -1.149 1.742", "O -1.510 -0.531 0.087", "O 0.156 0.665 2.074", "O 1.388 0.789 -1.802", "O 1.177 2.524 0.310", "H 1.501 -1.565 0.197", "H -0.846 -2.998 0.858", "H -1.283 -2.555 -1.710", "H -2.000 0.571 -2.193", "H -2.075 1.928 -0.183", "H -3.830 0.324 -0.632", "H 1.456 -0.497 1.978", "H 2.078 -1.868 2.386", "H -0.505 0.233 1.494", "H 0.516 1.391 1.507", "H 1.228 -0.117 -1.439", "H 0.711 0.910 -2.485", "H 1.226 1.942 -0.491", "H 0.517 3.198 0.090"]}, "run_times": ["search by a learned potential (OrbMol-v2) plus a model of solvation, 2 runs (13 to 22 atoms): 121 to 1,136 s each on 16 vCPUs (AMD EPYC, Intel Xeon).", "convergence of saddles, with the descents to their ends, by B3LYP-D4 in C-PCM water, in PySCF, 5 runs (22 atoms): 321 to 1,054 s each on 8 vCPUs (AMD EPYC, Intel Xeon).", "relaxation of the lowest candidates by B3LYP-D4 in C-PCM water, in PySCF, 3 runs (22 atoms): 255 to 324 s each on 8 vCPUs (AMD EPYC, Intel Xeon).", "vibrations by B3LYP-D4 in C-PCM water, in PySCF, 5 runs (22 atoms): 422 to 566 s each on 16 vCPUs (AMD EPYC, Intel Xeon).", "search by a learned potential (OrbMol-v2) plus a model of solvation, 4 runs (3 to 10 atoms): 10 to 192 s each on 4 vCPUs (AMD EPYC).", "relaxation of the lowest candidates by B3LYP-D4 in C-PCM water, in PySCF, 5 runs (3 to 13 atoms): 17 to 130 s each on 4 vCPUs (AMD EPYC).", "vibrations by B3LYP-D4 in C-PCM water, in PySCF, 5 runs (3 to 13 atoms): 7 to 184 s each on 4 vCPUs (AMD EPYC, Intel Xeon).", "def2-TZVPD single points in PySCF, in four functionals in SMD water, and in ωB97M-V also in C-PCM and a vacuum, 10 runs (3 to 22 atoms): 18 to 557 s each on 4 vCPUs (AMD EPYC, Intel Xeon)."]}